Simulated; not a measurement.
{"formula": "Mg3Pd13", "space_group": "Amm2", "property": "orbital make-up of the electronic states", "method": {"name": "r²SCAN, with Löwdin's projections of the states", "program": "our DFT code", "known_error": "In our tests on 61 crystals, our DFT code and VASP agreed within 0.05 eV on a centre and 1 point on a share nine times in ten, but another choice of orbitals often changes a share by 10 to 60% of itself, and typically moves a centre by 0.1 eV, or by 0.3 for an early metal's d and 0.7 for a metal's p."}, "notes": ["Our DFT code projects the states on free atoms' orbitals, made orthogonal by Löwdin's method, and our own script averages over energy, so counts and shares are approximate.", "A shell's centre is the mean energy of the middle 80% of its filled states, over all its element's atoms, and its marks are the means around their 10% and 90% points. Its count includes its share of the bonds, so a formally empty shell has one too.", "Energies are from the Fermi level, and states are counted down to −12 eV. A shell may have gaps between its marks, so its centre is a mean and needn't be a level. Weight in a distant band can pull a mark far out, and the centre too.", "Densities of states are of both spins, and are converged to about 5%, except beside narrow peaks and in dips. Those at the Fermi level are averaged over about 0.1 eV, so beside a steep edge they take in its tail.", "The rest of the states lies in shells that aren't named, such as most elements' outer s, or in no orbital, as between the atoms. Most metals' empty p shells aren't projected on, so their neighbours' counts and shares take in part of that weight."], "structure": {"cell": {"a": 7.976, "b": 7.718, "c": 7.856}, "sites": [["Mg", "2a", 0, 0, 0], ["Mg", "4c", 0.2593, 0, 0.2828], ["Pd", "2a", 0, 0, 0.5267], ["Pd", "2b", 0.5, 0, 0.0217], ["Pd", "2b", 0.5, 0, 0.525], ["Pd", "4c", 0.2479, 0, 0.7702], ["Pd", "4d", 0, 0.2364, 0.2666], ["Pd", "4e", 0.5, 0.2493, 0.773], ["Pd", "8f", 0.248, 0.245, 0.0243]], "relaxed_in": "r²SCAN", "starting_structure": "a calculated one from the Alexandria database"}, "values": {"filled_shells": {"Pd 4d": {"electrons_per_atom": 9.4, "centre_eV": -2.48, "lower_mark_eV": -4.4, "upper_mark_eV": -0.6}}, "states_at_the_fermi_level_per_eV_per_atom": 0.87, "mean_states_per_eV_per_atom_in_ranges_from_the_fermi_level": {"−1.5 to 0 eV": 1.55, "−0.3 to 0 eV": 1.24, "0 to 0.3 eV": 0.54, "0 to 1.5 eV": 0.34}, "shares_at_the_fermi_level_percent": {"Pd 4d": 89, "the rest": 11}, "states_at_the_fermi_level_per_eV_per_atom_of_its_element": {"Pd 4d": 0.95}}, "ground_state": {"method": "r²SCAN", "program": "our DFT code", "energy_above_hull_meV_per_atom": 15, "magnetic_order": "none"}, "notes_on_the_results": {"notes": ["Within 1.5 eV of the Fermi level the density of states, per eV and atom and averaged over about 0.1 eV, is highest (1.94) at −1.35 eV. Within 1.5 eV of the Fermi level it is lowest (0.23) at the upper end of that range."]}, "run_times": {"this_property": ["Our DFT code, r²SCAN single point with density of states (16 atoms, 245 k-points, 1,296-point k-mesh for the density of states): 98 s on 16 vCPUs (AMD EPYC)."]}}